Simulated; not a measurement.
{"formula": "NiCrO4·H2O", "space_group": "C2/c", "property": "magnetic ground state among collinear orders", "method": {"name": "r²SCAN+U (U = 2.4 eV on Ni and 1 eV on Cr)", "program": "dft", "known_error": "On oxides and halides with a U in our tests, it told rightly whether a magnet has a net moment or is an antiferromagnet in 158 of 184, missed measured ordered moments by 0.3 μB on average, and gave an order to 10 of 11 that really have none. Its competing phases and elements may have used any of our builds. Put on one zero, their energies agreed within 0.13 meV per atom in nine of ten, but about one magnetic run in fifty ended in another state."}, "notes": ["The moments are spins alone, and a site's is that within a sphere whose radius is about 0.4 of its atom's shortest bond.", "In our tests on oxides of divalent Mn or Ni, the gap in r²SCAN with a U was mostly too narrow, by up to 1.8 eV."], "caution": "Some of these results are doubtful; see the notes after them.", "structure": {"cell": {"a": 6.882, "b": 8.118, "c": 7.603, "beta": 116.98}, "sites": [["Ni", "4a", 0, 0, 0], ["Cr", "4e", 0, 0.3297, 0.25], ["O", "4e", 0, 0.8765, 0.25], ["O", "8f", 0.1154, 0.2132, 0.1453], ["O", "8f", 0.1898, 0.4435, 0.4163], ["H", "8f", 0.1292, 0.1966, 0.8007]], "relaxed_in": "r²SCAN+U (U = 2.4 eV on Ni and 1 eV on Cr)", "starting_structure": "a calculated one from the Open Quantum Materials Database"}, "values": {"magnetic_order": "antiferromagnetic", "kind_of_order_is_decided_in_this_method": true, "net_moment_μB_per_formula_unit": 0.0, "site_moments_μB": {"Ni": [1.67, -1.67]}, "list_of_orders": [{"order": "the ground state's order (spins opposed in all of the Ni–Ni pairs at 3.80 Å and none at 5.32 Å)", "energy_meV_per_magnetic_atom": -14.4}, {"order": "spins opposed in all of the Ni–Ni pairs at 3.80 Å and half at 5.32 Å", "energy_meV_per_magnetic_atom": -12.7}, {"order": "spins opposed in half of the Ni–Ni pairs at 3.80 Å and half at 5.32 Å", "energy_meV_per_magnetic_atom": -12.1}, {"order": "spins opposed in none of the Ni–Ni pairs at 3.80 Å and all at 5.32 Å", "energy_meV_per_magnetic_atom": -9.9}, {"order": "parallel spins", "energy_meV_per_magnetic_atom": 0}]}, "ground_state": {"method": "r²SCAN+U", "program": "dft", "energy_above_hull_meV_per_atom": 0}, "notes_on_the_results": {"notes": ["By their coarse meshes of k-points, the list's energies can be several meV off.", "Spins are opposed in all of the Ni–Ni pairs at 3.80 Å and in none at 5.32 Å. The spins form alternating (001) layers, 3.4 Å apart.", "This is the lowest state found from ten collinear starts. The list's distances and energies, per Ni, are from rougher runs with fewer k-points, on the structure relaxed from parallel spins. With the two compared states relaxed and with the full k-points, this state lies 14.6 meV per Ni below parallel spins. The list leaves out further states, from −9.7 up."]}}